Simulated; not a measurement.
{"property": "binding energies and charge levels of a defect pair", "host": "α-Al₂O₃", "formula": "Al2O3", "space_group": "R-3c", "defect": "N on a site of O next to Y on a site of Al", "symbol": "N_O–Y_Al", "method": "The defects' values and the gaps are calculated by DFT, and not measured. The main ones are the hybrid HSE06's, with PBE0's and r²SCAN's beside them where those were obtained. The program is the DFT code, a plane-wave PAW code, at 420 eV, with one mean-value k-point in each supercell. In every functional the cell is held at r²SCAN's lattice, and the host's sites and the distances between them are r²SCAN's. At each charge r²SCAN relaxed many starts in the small cell (sites, bonds made or broken, spins and random moves), and the best of those in the main cell. HSE06 then relaxed the best few at the charges that might be stable, with further starts where a carrier might settle on one atom. PBE0, whose gap is wider, relaxed HSE06's lowest states again. Charged cells have Kumagai and Oba's correction (Phys. Rev. B 89, 195205), by our own code, with the static permittivity. Band edges are the perfect crystal's in the same functional, a hybrid's from a coarse mesh plus r²SCAN's change to a fine one, and they aren't shifted to the measured gap. As a check of the size, r²SCAN's lowest structures were relaxed again in the large cell. There is no spin–orbit coupling, dispersion term or vibrational energy. Each run's spin is collinear and fixed. Open shells with no net spin were tried only on dangling bonds in a covalent crystal, or where some moments had turned over by themselves. Holes on separate anions were mostly tried only with parallel spins, so their net spin is undecided.", "known_error": "Against 60 measured levels of pairs, most of them in Si and none a deep one in an oxide, this method's HSE06 missed by 0.09 eV on average and by at most 0.42, so close levels or spins may be in the wrong order, and 14 of the 60 came out metastable or at or beyond a band's edge. Against 18 measured binding energies HSE06 missed by 0.21 eV on average and by at most 0.74, nearly always binding too strongly. Other functionals' values weren't checked against measurements. Levels in wide-gap oxides and nitrides are probably less sure, since they move with the share of exact exchange. The large cell moved about 95% of r²SCAN's levels and bindings by 0.09 eV or less, though it tends to move a layered host's further. Searching 61 defects again, with three times the random moves, found a lower state in HSE06 for 5 of them, by 0.2 to 0.5 eV, and at 7 of 183 stable charges.", "definitions": "The two parts are nearest neighbours of their kinds of site, and an interstitial lies beside its partner or on an atom beside it. A binding energy is the separate parts' energy less the pair's, so it's positive where they attract. At a fixed charge the parts share it in the cheapest way that their counted states allow, which may leave a hole (h⁺) or an electron (e⁻) to the crystal. At a given Fermi level each has its own stable charge, and electrons come and go at that level. A neutral defect is the lowest of its neutral state and its charged ones with their carriers given to the crystal, at the band's edge or self-trapped. Each charge has the lowest sites, shape and spin that were found for it, so a level may join states on unlike sites. Levels are thermodynamic. Stable charges, structures and unlabelled values are HSE06's. A level at or just beyond an edge is of a localised state, and may lie inside the real gap, above all where HSE06's is too narrow. Another functional's values are for the same charges, from its own valence band, and may lie outside its own gap. They're left out where no such state was obtained in it, or its lowest isn't counted. A state isn't counted if a carrier has over 30% of its weight spread on the far half of the atoms, so shallow, hydrogen-like levels are missing, and such a donor or acceptor shows as charged across the gap. Nor is one in which the host breaks down at an extreme charge, by joining its anions with more holes than the parts bring or by further atoms leaving their sites, though most that have a milder charge's shape do count, as do most pairs with v_O at +2. Such states weren't searched in full. A state's energy is its cell's less the perfect cell's, with its electrons exchanged at the valence band's top and no reservoir for its atoms. Its nearest atoms are in Å from its middle. An atom's moment is the spin in its share of the cell, which can be a neighbour's dangling bond's. A small v is a vacancy.", "notes_with_values_in_HSE06_unless_they_name_another_method": ["Some of these results are doubtful; see the notes after them."], "band_gap_eV": {"HSE06": 8.11, "PBE0": 8.86, "r2SCAN": 7.14}, "binding_energies": {"at_fixed_charge": [{"reaction": "N_O(+3) + Y_Al(+1) → N_O–Y_Al(+4)", "doubt": "Undecided, since in HSE06 it would move by +2.6 eV with the rearranged states that aren't counted.", "binding_eV": {"HSE06": 0.83, "PBE0": 0.84, "r2SCAN": 0.59, "r2SCAN_in_the_large_cell": 0.57}}, {"reaction": "N_O(+3) + Y_Al(0) → N_O–Y_Al(+3)", "doubt": "Undecided, since in HSE06 it would move by +1.4 eV with the rearranged states that aren't counted.", "binding_eV": {"HSE06": 0.78, "PBE0": 0.78, "r2SCAN": 0.86, "r2SCAN_in_the_large_cell": 0.85}}, {"reaction": "N_O(+1) + Y_Al(0) → N_O–Y_Al(+1)", "binding_eV": {"HSE06": 0.64, "PBE0": 0.64, "r2SCAN": 0.42, "r2SCAN_in_the_large_cell": 0.42}}, {"reaction": "N_O(0) + Y_Al(0) → N_O–Y_Al(0)", "binding_eV": {"HSE06": 0.11, "PBE0": 0.11, "r2SCAN": 0.11, "r2SCAN_in_the_large_cell": 0.12}}, {"reaction": "N_O(-1) + Y_Al(0) → N_O–Y_Al(-1)", "binding_eV": {"HSE06": -0.23, "PBE0": -0.23, "r2SCAN": -0.23, "r2SCAN_in_the_large_cell": -0.23}}], "by_fermi_level_in_HSE06": [{"fermi_level": "the valence band's top", "reaction": "N_O(+4) + Y_Al(+1) + e⁻ → N_O–Y_Al(+4)", "doubt": "Undecided, since in HSE06 it would move by +3.1 eV with the rearranged states that aren't counted.", "binding_eV": {"HSE06": 0.65}}, {"fermi_level": "mid-gap", "reaction": "N_O(-1) + Y_Al(0) → N_O–Y_Al(-1)", "binding_eV": {"HSE06": -0.23}}, {"fermi_level": "the conduction band's bottom", "reaction": "N_O(-1) + Y_Al(0) → N_O–Y_Al(-1)", "binding_eV": {"HSE06": -0.23}}], "between_neutral_defects_in_HSE06": {"binding_eV": {"HSE06": 0.11}, "with_their_carriers_in_the_crystal": []}, "further_apart_in_r2SCAN": {"charge": -1, "about": "Some pairings beyond nearest neighbours, on the nearest pair's kinds of site, each relaxed once at its spin, with no search. A negative energy means that it's bound more strongly.", "pairings": [{"sites_apart_Å": 3.22, "energy_above_the_nearest_pair_eV": {"r2SCAN": -0.46}}, {"sites_apart_Å": 3.43, "energy_above_the_nearest_pair_eV": {"r2SCAN": -0.62}}, {"sites_apart_Å": 3.56, "energy_above_the_nearest_pair_eV": {"r2SCAN": -0.2}}, {"sites_apart_Å": 3.86, "energy_above_the_nearest_pair_eV": {"r2SCAN": -0.15}}, {"sites_apart_Å": 4.16, "energy_above_the_nearest_pair_eV": {"r2SCAN": -0.04}}, {"sites_apart_Å": 4.33, "energy_above_the_nearest_pair_eV": {"r2SCAN": -0.18}}]}}, "stable_charges_in_HSE06": [4, 3, 1, 0, -1], "charge_transition_levels": [{"transition": "(+4/+3)", "above_valence_band_eV": {"HSE06": 0.46, "PBE0": 0.84, "r2SCAN": -0.34, "r2SCAN_in_the_large_cell": -0.35}, "below_conduction_band_in_HSE06_eV": 7.65}, {"transition": "(+3/+1)", "above_valence_band_eV": {"HSE06": 1.11, "PBE0": 1.5, "r2SCAN": 0.23, "r2SCAN_in_the_large_cell": 0.23}, "below_conduction_band_in_HSE06_eV": 7.0}, {"transition": "(+1/0)", "above_valence_band_eV": {"HSE06": 1.79, "PBE0": 2.18, "r2SCAN": 0.84, "r2SCAN_in_the_large_cell": 0.84}, "below_conduction_band_in_HSE06_eV": 6.31}, {"transition": "(0/-1)", "above_valence_band_eV": {"HSE06": 3.28, "PBE0": 3.67, "r2SCAN": 2.57, "r2SCAN_in_the_large_cell": 2.57}, "below_conduction_band_in_HSE06_eV": 4.83}], "levels_of_metastable_charges_between": [{"transition": "(+3/+2)", "above_valence_band_eV": {"HSE06": 1.14, "PBE0": 1.53, "r2SCAN": 0.14, "r2SCAN_in_the_large_cell": 0.13}, "below_conduction_band_in_HSE06_eV": 6.96}, {"transition": "(+2/+1)", "above_valence_band_eV": {"HSE06": 1.07, "PBE0": 1.46, "r2SCAN": 0.32, "r2SCAN_in_the_large_cell": 0.32}, "below_conduction_band_in_HSE06_eV": 7.03}], "parts_alone": {"N_O": {"stable_charges_in_HSE06": [4, 3, 2, 1, 0, -1], "charge_transition_levels": [{"transition": "(+4/+3)", "above_valence_band_eV": {"HSE06": 0.18, "PBE0": 0.57, "r2SCAN": -0.63, "r2SCAN_in_the_large_cell": -0.61}, "below_conduction_band_in_HSE06_eV": 7.92}, {"transition": "(+3/+2)", "above_valence_band_eV": {"HSE06": 0.97, "PBE0": 1.35, "r2SCAN": -0.07, "r2SCAN_in_the_large_cell": -0.07}, "below_conduction_band_in_HSE06_eV": 7.14}, {"transition": "(+2/+1)", "above_valence_band_eV": {"HSE06": 1.11, "PBE0": 1.5, "r2SCAN": 0.1, "r2SCAN_in_the_large_cell": 0.1}, "below_conduction_band_in_HSE06_eV": 7.0}, {"transition": "(+1/0)", "above_valence_band_eV": {"HSE06": 1.27, "PBE0": 1.65, "r2SCAN": 0.53, "r2SCAN_in_the_large_cell": 0.54}, "below_conduction_band_in_HSE06_eV": 6.84}, {"transition": "(0/-1)", "above_valence_band_eV": {"HSE06": 2.94, "PBE0": 3.32, "r2SCAN": 2.23, "r2SCAN_in_the_large_cell": 2.23}, "below_conduction_band_in_HSE06_eV": 5.17}]}, "Y_Al": {"stable_charges_in_HSE06": [1, 0], "charge_transition_levels": [{"transition": "(+1/0)", "above_valence_band_eV": {"HSE06": 0.41, "PBE0": 0.79, "r2SCAN": -0.07, "r2SCAN_in_the_large_cell": -0.07}, "below_conduction_band_in_HSE06_eV": 7.7}], "levels_at_or_just_beyond_an_edge_in_HSE06": [{"transition": "(0/-1)", "above_valence_band_eV": {"HSE06": 8.36, "PBE0": 8.76, "r2SCAN": 7.53, "r2SCAN_in_the_large_cell": 7.52}, "below_conduction_band_in_HSE06_eV": -0.26, "below_conduction_band_in_PBE0_eV": 0.1}]}}, "states": [{"method": "HSE06", "charge": 6, "stable_for_fermi_levels_eV": null, "net_spin_μB": 1, "structure": "One N lies between the sites, with 3 O at 1.30 to 1.32 Å, 1 Al at 2.30 Å and 1 Y at 2.80 Å. One Y lies 0.68 Å from a 6-fold site of Al, with 9 O at 2.08 to 2.98 Å and 1 N at 2.80 Å. A 4-fold site of O is empty, 4.01 Å from the N and 1.26 Å from the Y. Those two atoms are 2.80 Å apart. Of the host's other atoms, these have drawn apart: Al–O from 1.97 to 2.62 Å. Its largest moments, in μB, are 0.51 on N, 0.14 on O, 0.13 on O and 0.11 on O.", "energy_eV": {"HSE06": -3129.63}, "of_which_Kumagai_Oba_correction_eV": 6.53}, {"method": "HSE06", "charge": 5, "stable_for_fermi_levels_eV": null, "net_spin_μB": 0, "structure": "One N lies between the sites, with 3 O at 1.38 to 1.42 Å, 1 Al at 2.10 Å and 1 Y at 2.80 Å. One Y lies 0.64 Å from a 6-fold site of Al, with 9 O at 2.07 to 3.03 Å and 1 N at 2.80 Å. A 4-fold site of O is empty, 4.04 Å from the N and 1.32 Å from the Y. Those two atoms are 2.80 Å apart. Of the host's other atoms, these have drawn apart: Al–O from 1.97 to 2.59 Å.", "energy_eV": {"HSE06": -3130.117}, "of_which_Kumagai_Oba_correction_eV": 4.655}, {"method": "HSE06", "charge": 4, "stable_for_fermi_levels_eV": [0.0, 0.46], "net_spin_μB": 1, "structure": "One Y lies 0.67 Å from a 6-fold site of Al, with 9 O at 1.99 to 3.03 Å and 1 N at 2.32 Å. One N lies between the sites, with 2 O at 1.34 Å and 1 Y at 2.32 Å. A 4-fold site of O is empty, 1.68 Å from the Y and 1.41 Å from the N. Those two atoms are 2.32 Å apart. Of the host's other atoms, these have drawn apart: O–Al from 1.97 to 2.63 Å. Its largest moments, in μB, are 0.59 on N, 0.15 on O and 0.13 on O.", "energy_eV": {"HSE06": -3130.262}, "of_which_Kumagai_Oba_correction_eV": 3.14, "nearest_atoms": ["Y 0.81 -0.94 0.26", "N -0.83 0.41 -0.69", "O -0.87 1.49 -1.47", "O -0.91 -0.66 -1.50", "O 2.79 -1.05 0.43", "O -0.37 -2.60 0.45", "Al 0.77 1.94 1.89", "Al -1.92 0.38 1.38", "Al 1.02 1.92 -0.96", "O 0.03 2.89 0.40", "Al -1.81 0.42 -2.84", "O 1.45 -2.17 -1.71", "O 1.51 0.35 2.32", "O 1.50 0.37 -1.74", "O 2.19 1.75 0.43", "O -2.45 -1.12 0.47", "O -2.58 1.80 0.45", "O -0.93 1.65 2.53", "O -0.87 -0.84 2.40"], "next_state_found": {"method": "HSE06", "higher_by_eV": {"HSE06": 2.6}, "net_spin_μB": 1, "structure": "One N lies between the sites, with 3 O at 1.38 to 1.42 Å, 1 Al at 2.09 Å and 1 Y at 2.79 Å. One Y lies 0.62 Å from a 6-fold site of Al, with 9 O at 2.10 to 2.97 Å and 1 N at 2.79 Å. A 4-fold site of O is empty, 4.07 Å from the N and 1.34 Å from the Y. Those two atoms are 2.79 Å apart. Of the host's other atoms, these have drawn apart: Al–O from 1.97 to 2.59 Å. Its largest moments, in μB, are 0.27 on Y, 0.24 on Al and 0.13 on Al."}}, {"method": "HSE06", "charge": 3, "stable_for_fermi_levels_eV": [0.46, 1.11], "net_spin_μB": 0, "structure": "One Y lies 0.57 Å from a 6-fold site of Al, with 9 O at 2.00 to 2.99 Å and 1 N at 2.23 Å. One N lies between the sites, with 2 O at 1.43 to 1.46 Å, 2 Al at 2.12 to 2.23 Å and 1 Y at 2.23 Å. A 4-fold site of O is empty, 1.70 Å from the Y and 1.23 Å from the N. Those two atoms are 2.23 Å apart. Of the host's other atoms, these have drawn apart: O–Al from 1.97 to 2.58 Å.", "energy_eV": {"HSE06": -3129.805}, "of_which_Kumagai_Oba_correction_eV": 1.861, "nearest_atoms": ["Y 0.80 -0.96 0.13", "N -0.79 0.46 -0.55", "O -0.92 1.56 -1.44", "O -0.89 -0.68 -1.46", "O 2.78 -1.09 0.42", "O -0.40 -2.61 0.44", "Al -1.92 0.36 1.24", "Al 0.91 1.83 -0.99", "Al 0.74 1.90 1.85", "O 1.45 -2.22 -1.75", "O 0.01 2.92 0.41", "Al -1.80 0.39 -2.75", "O 1.51 0.33 -1.80", "O 1.50 0.32 2.32", "O 2.14 1.70 0.39", "O -2.67 1.82 0.44", "O -0.95 1.63 2.49", "O -0.91 -0.86 2.39", "O -2.51 -1.18 0.46"], "next_state_found": {"method": "HSE06", "higher_by_eV": {"HSE06": 0.47}, "net_spin_μB": 0, "structure": "One Y lies 0.43 Å from a 6-fold site of Al, with 9 O at 2.02 to 3.06 Å. One N lies between the sites, with 2 O at 1.45 to 1.48 Å and 3 Al at 2.10 to 2.29 Å. A 4-fold site of O is empty, 2.30 Å from the Y and 1.10 Å from the N. Those two atoms are 3.32 Å apart. Of the host's other atoms, these have drawn apart: Al–O from 1.97 to 2.77 Å."}}, {"method": "HSE06", "charge": 2, "stable_for_fermi_levels_eV": null, "net_spin_μB": 1, "structure": "One Y lies 0.38 Å from a 6-fold site of Al, with 7 O at 2.04 to 2.96 Å and 1 N at 2.22 Å. One N lies 0.85 Å from a 4-fold site of O, with 1 O at 1.40 Å, 2 Al at 1.98 to 2.00 Å and 1 Y at 2.22 Å. Those two atoms are 2.22 Å apart. Of the host's other atoms, these have drawn apart: O–Al from 1.97 to 2.67 Å. Its largest moments, in μB, are 0.73 on N.", "energy_eV": {"HSE06": -3128.661}, "of_which_Kumagai_Oba_correction_eV": 0.909}, {"method": "HSE06", "charge": 1, "stable_for_fermi_levels_eV": [1.11, 1.79], "net_spin_μB": 0, "structure": "One N lies 0.68 Å from a 4-fold site of O, with 1 O at 1.53 Å, 3 Al at 1.89 to 1.94 Å and 1 Y at 2.20 Å. One Y lies 0.39 Å from a 6-fold site of Al, with 7 O at 2.08 to 3.05 Å and 1 N at 2.20 Å. Those two atoms are 2.20 Å apart. Of the host's other atoms, these have drawn apart: Al–O from 1.86 to 2.42 Å.", "energy_eV": {"HSE06": -3127.587}, "of_which_Kumagai_Oba_correction_eV": 0.303, "nearest_atoms": ["N -0.42 0.98 0.25", "Y 0.42 -0.98 -0.25", "O -0.42 2.51 0.20", "Al 0.57 1.60 1.74", "Al 0.51 1.65 -1.31", "Al -2.01 0.32 1.14", "O 2.41 -1.26 0.28", "O -0.55 -2.75 0.27", "O -1.03 -1.16 -1.98", "O 1.24 0.18 -2.02", "O 1.26 -2.42 -1.94", "O -1.16 1.52 2.51", "O 1.99 1.60 0.27", "O -1.20 1.73 -2.03", "O -2.92 1.64 0.24"], "next_state_found": {"method": "HSE06", "higher_by_eV": {"HSE06": 0.27}, "net_spin_μB": 0, "structure": "One N lies 0.46 Å from a 4-fold site of O, with 1 O at 1.58 Å, 3 Al at 1.95 to 1.99 Å and 1 Y at 2.43 Å. One Y lies on a 6-fold site of Al, with 5 O at 2.06 to 2.31 Å and 1 N at 2.43 Å. Those two atoms are 2.43 Å apart. Of the host's other atoms, these have drawn apart: O–Al from 1.97 to 2.86 Å."}}, {"method": "HSE06", "charge": 0, "stable_for_fermi_levels_eV": [1.79, 3.28], "net_spin_μB": 1, "structure": "One N lies on a 4-fold site of O, with 3 Al at 1.88 to 1.99 Å and 1 Y at 2.31 Å. One Y lies on a 6-fold site of Al, with 5 O at 2.05 to 2.28 Å and 1 N at 2.31 Å. Those two atoms are 2.31 Å apart. Its largest moments, in μB, are 0.83 on N.", "energy_eV": {"HSE06": -3125.794}, "of_which_Kumagai_Oba_correction_eV": 0, "nearest_atoms": ["N -0.38 -0.69 0.85", "Y 0.38 0.69 -0.85", "Al -2.09 -0.69 1.62", "Al 0.37 -2.17 -0.12", "Al 0.32 0.73 2.06", "O 1.43 2.35 -1.46", "O 1.23 -1.08 -1.49", "O -1.60 0.80 -1.45", "O 1.90 0.78 0.82", "O -0.47 2.01 0.81"], "next_state_found": {"method": "HSE06", "higher_by_eV": {"HSE06": 0.25}, "net_spin_μB": 1, "structure": "One N lies 0.38 Å from a 4-fold site of O, with 3 Al at 1.86 to 1.96 Å, 1 Y at 2.08 Å and 1 O at 2.28 Å. One Y lies on a 6-fold site of Al, with 5 O at 2.07 to 2.27 Å and 1 N at 2.08 Å. Those two atoms are 2.08 Å apart. Its largest moments, in μB, are 0.76 on N and 0.10 on O."}}, {"method": "HSE06", "charge": -1, "stable_for_fermi_levels_eV": [3.28, 8.11], "net_spin_μB": 0, "structure": "One N lies on a 4-fold site of O, with 3 Al at 1.81 to 1.89 Å and 1 Y at 2.19 Å. One Y lies on a 6-fold site of Al, with 5 O at 2.07 to 2.30 Å and 1 N at 2.19 Å. Those two atoms are 2.19 Å apart.", "energy_eV": {"HSE06": -3122.515}, "of_which_Kumagai_Oba_correction_eV": 0.041, "nearest_atoms": ["N -0.34 -0.64 0.82", "Y 0.34 0.64 -0.82", "Al -1.99 -0.69 1.56", "Al 0.36 -2.10 -0.01", "Al 0.32 0.65 2.03", "O 1.26 -1.09 -1.48", "O -1.62 0.82 -1.47", "O 1.44 2.33 -1.45", "O 1.94 0.77 0.83", "O -0.46 2.04 0.81"], "next_state_found": {"method": "HSE06", "higher_by_eV": {"HSE06": 0.18}, "net_spin_μB": 0, "structure": "One N lies 0.31 Å from a 4-fold site of O, with 3 Al at 1.79 to 1.87 Å and 1 Y at 2.03 Å. One Y lies 0.30 Å from a 6-fold site of Al, with 1 N at 2.03 Å and 5 O at 2.08 to 2.31 Å. Those two atoms are 2.03 Å apart."}}, {"method": "HSE06", "charge": -2, "stable_for_fermi_levels_eV": null, "net_spin_μB": 1, "structure": "One N lies on a 4-fold site of O, with 3 Al at 1.80 to 1.88 Å and 1 Y at 2.24 Å. One Y lies 0.30 Å from a 6-fold site of Al, with 5 O at 2.09 to 2.33 Å and 1 N at 2.24 Å. Those two atoms are 2.24 Å apart. Its largest moments, in μB, are 0.27 on Y and 0.22 on Al.", "energy_eV": {"HSE06": -3113.675}, "of_which_Kumagai_Oba_correction_eV": 0.384}, {"method": "HSE06", "charge": -3, "stable_for_fermi_levels_eV": null, "net_spin_μB": 0, "structure": "One N lies on a 4-fold site of O, with 3 Al at 1.79 to 1.88 Å and 1 Y at 2.23 Å. One Y lies on a 6-fold site of Al, with 5 O at 2.14 to 2.30 Å, 1 N at 2.23 Å and 1 Al at 2.76 Å. Those two atoms are 2.23 Å apart. Of the host's other atoms, these have drawn apart: Al–O from 1.97 to 2.74 Å, Al–O from 1.97 to 2.73 Å and Al–O from 1.97 to 2.75 Å.", "energy_eV": {"HSE06": -3105.284}, "of_which_Kumagai_Oba_correction_eV": 0.991}], "search": {"charges_tried": [-3, -2, -1, 0, 1, 2, 3, 4, 5, 6, 7], "r2SCAN_relaxations_in_the_small_cell": 621, "r2SCAN_relaxations_in_the_main_cell": 83, "HSE06_relaxations": 43}, "host_crystal": {"lattice": "relaxed in r²SCAN", "primitive_cell_Å": ["-4.7587 0.0000 0.0000", "2.3794 -4.1212 0.0000", "-2.3794 1.3737 4.3315"], "atoms_Å": ["Al -4.7587 0.0000 1.9243", "Al 0.0000 -2.7474 2.4072", "Al -2.3794 -1.3737 0.2415", "Al -2.3794 -1.3737 4.0901", "O -3.3008 0.0000 3.2487", "O -1.4579 -2.7474 1.0829", "O -3.1083 -2.8586 3.2487", "O -1.6504 0.1112 1.0829", "O -0.7289 -1.2626 3.2487", "O -4.0298 -1.4849 1.0829"], "static_permittivity_in_r2SCAN_xx_yy_zz": [9.3, 9.3, 11.3], "supercells": {"small": {"atoms": 80, "nearest_image_Å": 9.5}, "main": {"atoms": 190, "nearest_image_Å": 12.7, "matrix": [[-2, -3, -1], [0, 2, -1], [3, 0, -1]], "k_point": [0.23, -0.23, -0.25]}, "large": {"atoms": 380, "nearest_image_Å": 16.1}}}, "notes_on_the_results": {"notes_with_values_in_HSE06_unless_they_name_another_method": ["N_O–Y_Al(+4) has a charge correction of 3.1 eV, so its energy is less sure.", "N_O–Y_Al(+4) fits a point charge poorly, so its correction may be off by 0.2 eV, by a rough estimate.", "N_O–Y_Al(+3) has a state in which atoms of the host have joined or left their sites, which isn't counted, whether the host or a guest holds the further holes. It would lie under the less positive charges for a Fermi level below 1.79 eV. The state that is given lies 1.36 eV above it.", "N_O–Y_Al(+4) has a state in which atoms of the host have joined or left their sites, which isn't counted, whether the host or a guest holds the further holes. It would lie under the less positive charges for a Fermi level below 1.77 eV. The state that is given lies 2.63 eV above it.", "N_O–Y_Al(+5) has a state in which atoms of the host have joined or left their sites, which isn't counted, whether the host or a guest holds the further holes. It would lie under the less positive charges for a Fermi level below 1.52 eV.", "N_O(+4) has a charge correction of 2.7 eV, so its energy is less sure.", "N_O(+1) has another spin within 0.1 eV, so its spin is undecided.", "N_O(+5) has a state in which atoms of the host have joined or left their sites, which isn't counted, whether the host or a guest holds the further holes. It would lie under the less positive charges for a Fermi level below 0.24 eV."]}, "run_times": ["search of many r²SCAN relaxations, four at a time, in the small cell, 13 runs (80 atoms): 432 to 1,248 s each on 16 vCPUs (AMD EPYC).", "r²SCAN relaxation, in the main cell, 90 runs: 32 to 356 s each on 8 vCPUs (AMD EPYC, Intel Xeon).", "HSE06 band edges, in the primitive cell (10 atoms): 9 s on 32 vCPUs (AMD EPYC).", "r²SCAN band edges, in the primitive cell, 2 runs (10 atoms): 8 to 29 s each on 32 vCPUs (AMD EPYC).", "HSE06 relaxation, in the main cell, 44 runs: 5 to 18 s each on one H100.", "r²SCAN relaxation, in the large cell: 32 s on 32 vCPUs (AMD EPYC).", "r²SCAN relaxation, in the large cell, 7 runs: 5 to 10 s each on one H100.", "PBE0 relaxation, in the main cell, 8 runs: 5 to 8 s each on one H100.", "PBE0 band edges, in the primitive cell (10 atoms): 10 s on 32 vCPUs (AMD EPYC)."]}